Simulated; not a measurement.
{"material": "amorphous SiO₂/largely crystalline HfO₂ with an oxide layer of 50% Lu and 50% Ti", "family": "dipole layers between amorphous silica and largely crystalline hafnia", "design": {"dopant": "Lu", "codopant": "Ti", "share": 50}, "added_cations_1e14_per_cm2": {"Lu": 3.63, "Ti": 3.63}, "method": "Learned potentials made this structure. NEP89 quenched the two films, and PET-MAD relaxed them, and then, with every mass set to 25 u, melted the middle of the stack at 5000 K, held it at 3200 K for 4.5 ps, cooled it to 1400 K in 9 ps and then to 100 K, and relaxed it. r²SCAN at 500 eV (PAW, Γ point, dipole correction) then relaxed it for up to 12 steps, towards 0.12 eV/Å. Atoms tagged 0 stayed where the potentials put them, and those tagged 2 moved as one body. The undoped stacks' and crystalline oxides' values were calculated beforehand in the DFT code, with the same PAW files. A threshold shift is the vacuum step of a blank, which is the same stack with a layer of HfO₂, less this stack's.", "check_against_measurements": "This method missed its check: for six elements, differences between mean shifts were 0.32 V off, where 0.25 was allowed and predicting no change gives 0.44. That supports a large change's direction, and not its size. The other quantities are unchecked. No measured shift was compared for Lu. Measured with Ti alone, in other stacks: about +0.25 V for 1 nm of its oxide (Maeng et al., Applied Physics Letters 96, 082905, 2010).", "limits": "There is no silicon channel, gate metal or fixed charge, and the layer was put at the interface by hand. The potentials have no explicit long-range electrostatics. PET-MAD's energies favour large dipoles more than r²SCAN's do, so it probably exaggerates differences between layers. The slab's free faces can set its gap. The melt's height is fixed by an assumed volume for each oxide, which the added thickness mostly repeats.", "note": "This is one small glass. Its step scatters from glass to glass by 0.6 to 1.2 V, depending on the layer, so only the mean of many is a prediction. A state's shares are as the DFT code divides it among the atoms, and another division would give other shares.", "zero_of_the_shifts": "The blank only adds HfO₂ to HfO₂, which should shift nothing, yet its vacuum step lies 0.26 ± 0.05 V from that of the stack with no layer, for an unknown cause. So the zero of these shifts is unsure by about that much, and those from the blank were mostly more negative than the measured ones. This layer's mean shift is negative from the blank and positive from the stack with no layer, so the calculation doesn't show which way it moves a threshold.", "threshold_shift_of_all_cells_V": {"mean": -0.128, "standard_error": 0.069, "cells": 127, "mean_from_the_stack_with_no_layer": 0.135}, "r2SCAN": {"vacuum_step_hafnia_less_silica_eV": -1.315, "slab_gap_eV": 3.391, "highest_filled_state_shares": {"O": 0.93, "Si": 0.01, "Hf": 0.01, "Ti": 0.02, "Lu": 0.03}, "lowest_empty_state_shares": {"O": 0.23, "Si": 0.01, "Hf": 0.03, "Ti": 0.7, "Lu": 0.03}, "threshold_shift_V": 0.026, "largest_force_left_eV_per_angstrom": 0.083, "dopants": {"Lu": {"effective_coordination_number": 5.19, "oxygen_bond_angstrom": 2.2, "share_of_its_oxygens_on_Si": 0.48, "share_of_its_oxygens_on_Hf": 0.52}, "Ti": {"effective_coordination_number": 3.97, "oxygen_bond_angstrom": 1.837, "share_of_its_oxygens_on_Si": 0.29, "share_of_its_oxygens_on_Hf": 0.47}}, "Si_O_Si_bridges": 41, "oxygens_on_one_Si": 14, "O_O_bonds": 0}, "structure_from_the_learned_potentials": {"cell_angstrom": [10.5, 10.5, 29.0], "elements": "O O O Si O Si Si Si Si O O O Si O O Si O O Si O Si O O Si O Si O Si O Si O O O O O Si O O Si O Si O O O O O O Si O O O O O O O Si O Si Si Si Si O Si O O O O O Si O O O O Hf O Hf Hf O O O O O O O O O Hf Hf O O O Hf O Hf O O O O Hf O Hf O O O Hf O Hf Hf O O O O Hf Hf Hf O Hf Hf O Hf O O O Hf Hf Hf O O O Hf O Hf O O O O O O O O Hf O O O O Ti O O O O O O O Ti Lu O O Lu Ti Lu O Lu Ti O O O", "tags": "1010011110010111110000110000100011111101010100100001000111101011010101002212212212222111212111222221221121112122122111121111221212211121211112221111111111111111111111", "positions_angstrom": [[2.79, 5.297, 10.267], [8.64, 5.703, 7.564], [2.497, 9.912, 9.086], [5.654, 4.928, 6.754], [6.681, 10.021, 8.864], [6.15, 1.044, 9.204], [0.894, 4.423, 14.61], [4.788, 7.957, 11.75], [1.55, 4.791, 9.332], [6.353, 4.644, 8.201], [8.553, 8.902, 7.446], [0.284, 4.589, 13.082], [1.719, 0.686, 8.545], [0.734, 2.249, 12.226], [7.736, 6.312, 12.203], [10.308, 9.019, 10.759], [5.067, 0.796, 10.41], [1.167, 1.459, 9.835], [2.967, 1.622, 5.976], [2.766, 3.223, 5.665], [8.082, 9.222, 8.943], [2.188, 3.916, 8.034], [7.818, 7.813, 9.744], [1.323, 1.043, 11.384], [8.873, 7.211, 5.417], [7.969, 4.474, 8.411], [9.904, 9.843, 5.405], [2.728, 4.519, 6.619], [1.837, 5.603, 15.071], [0.227, 0.651, 5.946], [0.451, 7.987, 6.787], [4.494, 1.259, 5.483], [4.547, 1.624, 13.152], [9.407, 9.849, 9.686], [8.205, 4.495, 9.96], [2.571, 8.361, 9.438], [0.468, 4.128, 10.38], [6.347, 8.496, 11.693], [8.563, 2.838, 6.023], [3.687, 2.865, 10.866], [8.208, 5.837, 5.993], [7.234, 2.034, 9.951], [2.876, 1.287, 7.57], [6.557, 10.453, 14.869], [8.455, 3.114, 7.637], [5.592, 3.574, 5.889], [1.288, 8.221, 14.094], [9.53, 8.482, 6.233], [0.432, 0.506, 7.562], [6.58, 5.996, 5.946], [1.726, 0.815, 5.284], [1.079, 8.176, 10.193], [4.114, 5.325, 6.88], [0.811, 6.047, 8.573], [7.326, 1.817, 5.608], [7.764, 7.667, 11.391], [2.805, 0.549, 11.723], [4.138, 1.484, 11.565], [8.009, 10.047, 15.383], [1.43, 6.865, 7.321], [10.424, 3.613, 11.846], [1.761, 5.754, 6.17], [7.545, 3.338, 10.902], [10.135, 4.063, 15.621], [8.563, 4.352, 5.338], [4.131, 8.564, 13.103], [5.712, 1.647, 7.722], [3.83, 8.166, 10.428], [5.797, 2.002, 6.151], [9.281, 8.284, 11.761], [2.737, 7.598, 7.951], [9.898, 2.016, 5.642], [8.216, 3.034, 21.903], [9.69, 10.033, 23.287], [4.009, 8.807, 15.886], [9.692, 3.033, 23.287], [1.853, 8.283, 22.184], [4.431, 8.175, 19.615], [0.486, 4.781, 23.655], [2.966, 6.533, 21.9], [4.905, 6.323, 11.848], [5.687, 6.535, 21.706], [8.545, 1.284, 23.716], [3.294, 4.783, 23.714], [8.214, 6.536, 21.904], [6.982, 8.096, 20.055], [5.758, 3.16, 19.55], [2.942, 1.233, 17.807], [0.485, 8.284, 23.658], [5.872, 3.816, 14.848], [5.686, 10.034, 21.706], [5.255, 10.226, 19.616], [4.43, 4.828, 19.104], [0.208, 6.372, 19.57], [0.439, 3.032, 21.699], [5.734, 1.283, 23.663], [2.968, 3.034, 21.899], [8.545, 8.286, 23.716], [4.44, 3.032, 23.29], [9.056, 6.755, 18.421], [7.103, 1.285, 22.191], [3.293, 1.284, 23.713], [1.719, 4.86, 19.976], [4.364, 1.645, 19.24], [7.105, 4.784, 22.19], [1.827, 3.02, 17.932], [5.614, 6.507, 19.669], [0.402, 10.177, 19.493], [0.437, 10.032, 21.7], [6.812, 4.852, 20.106], [0.437, 6.534, 21.701], [8.546, 4.786, 23.715], [7.805, 8.296, 18.103], [7.101, 8.285, 22.193], [1.855, 4.782, 22.184], [1.698, 1.264, 20.047], [2.658, 4.913, 17.965], [3.893, 3.064, 14.745], [9.63, 4.563, 19.556], [4.437, 10.033, 23.29], [1.071, 8.258, 19.859], [9.604, 1.347, 19.822], [7.987, 8.652, 16.202], [9.272, 4.767, 17.412], [1.854, 1.284, 22.183], [9.69, 6.534, 23.287], [8.673, 0.764, 16.338], [5.734, 4.783, 23.66], [1.072, 0.436, 17.642], [4.438, 6.532, 23.29], [5.689, 3.033, 21.705], [8.117, 1.196, 18.365], [7.516, 5.206, 16.609], [1.002, 0.427, 14.649], [3.292, 8.283, 23.712], [3.09, 6.827, 17.349], [0.485, 1.284, 23.655], [5.275, 6.32, 14.951], [9.611, 2.752, 17.794], [9.138, 9.684, 18.677], [0.36, 2.936, 19.541], [2.965, 10.034, 21.9], [8.214, 10.034, 21.903], [5.733, 8.283, 23.665], [0.438, 10.19, 11.771], [4.204, 8.179, 17.59], [9.036, 9.806, 14.159], [1.81, 3.053, 14.798], [6.563, 10.095, 18.158], [8.835, 3.158, 11.896], [0.721, 5.616, 17.726], [3.782, 4.371, 13.099], [6.896, 2.786, 18.03], [5.744, 5.109, 16.177], [0.17, 1.795, 16.054], [3.754, 1.375, 15.929], [3.701, 9.944, 18.226], [3.062, 7.249, 14.706], [4.09, 4.57, 11.36], [4.616, 10.284, 14.485], [6.795, 1.278, 20.105], [6.263, 5.323, 13.243], [0.299, 9.617, 13.769], [4.005, 4.207, 16.527], [5.865, 7.133, 17.706], [6.17, 3.859, 11.595]]}, "structure_after_r2SCAN": {"cell_angstrom": [10.5, 10.5, 29.0], "elements": "O O O Si O Si Si Si Si O O O Si O O Si O O Si O Si O O Si O Si O Si O Si O O O O O Si O O Si O Si O O O O O O Si O O O O O O O Si O Si Si Si Si O Si O O O O O Si O O O O Hf O Hf Hf O O O O O O O O O Hf Hf O O O Hf O Hf O O O O Hf O Hf O O O Hf O Hf Hf O O O O Hf Hf Hf O Hf Hf O Hf O O O Hf Hf Hf O O O Hf O Hf O O O O O O O O Hf O O O O Ti O O O O O O O Ti Lu O O Lu Ti Lu O Lu Ti O O O", "tags": "1010011110010111110000110000100011111101010100100001000111101011010101002212212212222111212111222221221121112122122111121111221212211121211112221111111111111111111111", "positions_angstrom": [[2.763, 5.32, 10.264], [8.64, 5.703, 7.564], [2.492, 9.915, 9.093], [5.654, 4.928, 6.754], [6.681, 10.021, 8.864], [6.172, 1.044, 9.185], [1.009, 4.37, 14.487], [4.864, 7.926, 11.662], [1.544, 4.787, 9.318], [6.353, 4.644, 8.201], [8.553, 8.902, 7.446], [0.399, 4.597, 12.973], [1.719, 0.686, 8.545], [0.692, 2.201, 12.206], [7.8, 6.252, 12.121], [10.345, 8.983, 10.71], [5.075, 0.807, 10.368], [1.172, 1.467, 9.826], [2.967, 1.622, 5.976], [2.766, 3.223, 5.665], [8.082, 9.222, 8.943], [2.188, 3.916, 8.034], [7.836, 7.789, 9.7], [1.333, 1.023, 11.364], [8.873, 7.211, 5.417], [7.969, 4.474, 8.411], [9.904, 9.843, 5.405], [2.728, 4.519, 6.619], [1.978, 5.506, 15.002], [0.227, 0.651, 5.946], [0.451, 7.987, 6.787], [4.494, 1.259, 5.483], [4.628, 1.624, 13.059], [9.418, 9.835, 9.678], [8.224, 4.474, 9.952], [2.604, 8.36, 9.422], [0.46, 4.081, 10.324], [6.421, 8.471, 11.662], [8.563, 2.838, 6.023], [3.668, 2.875, 10.802], [8.208, 5.837, 5.993], [7.289, 1.992, 9.929], [2.876, 1.287, 7.57], [6.683, 10.439, 14.645], [8.455, 3.114, 7.637], [5.592, 3.574, 5.889], [1.411, 8.117, 14.031], [9.53, 8.482, 6.233], [0.432, 0.506, 7.562], [6.58, 5.996, 5.946], [1.726, 0.815, 5.284], [1.123, 8.139, 10.17], [4.114, 5.325, 6.88], [0.811, 6.047, 8.573], [7.326, 1.817, 5.608], [7.824, 7.624, 11.34], [2.827, 0.573, 11.707], [4.151, 1.507, 11.499], [8.113, 10.0, 15.198], [1.43, 6.865, 7.321], [10.44, 3.588, 11.797], [1.761, 5.754, 6.17], [7.575, 3.3, 10.875], [10.24, 4.012, 15.47], [8.563, 4.352, 5.338], [4.196, 8.502, 13.018], [5.712, 1.647, 7.722], [3.914, 8.187, 10.35], [5.797, 2.002, 6.151], [9.342, 8.214, 11.698], [2.737, 7.598, 7.951], [9.898, 2.016, 5.642], [8.353, 2.948, 21.701], [9.827, 9.947, 23.085], [4.164, 8.772, 15.764], [9.829, 2.947, 23.085], [1.99, 8.197, 21.982], [4.574, 8.098, 19.447], [0.623, 4.695, 23.453], [3.103, 6.447, 21.698], [4.989, 6.296, 11.713], [5.824, 6.449, 21.504], [8.682, 1.198, 23.514], [3.43, 4.697, 23.512], [8.351, 6.45, 21.702], [7.133, 7.996, 19.863], [5.864, 3.083, 19.355], [3.029, 1.153, 17.68], [0.622, 8.198, 23.456], [5.972, 3.738, 14.722], [5.822, 9.947, 21.504], [5.36, 10.159, 19.439], [4.558, 4.752, 18.905], [0.325, 6.315, 19.379], [0.576, 2.946, 21.497], [5.871, 1.197, 23.461], [3.105, 2.947, 21.697], [8.682, 8.199, 23.514], [4.576, 2.946, 23.088], [9.178, 6.69, 18.222], [7.24, 1.198, 21.989], [3.429, 1.198, 23.511], [1.854, 4.793, 19.773], [4.472, 1.573, 19.073], [7.241, 4.698, 21.988], [1.906, 2.947, 17.72], [5.754, 6.413, 19.481], [0.498, 10.091, 19.29], [0.574, 9.946, 21.498], [6.942, 4.763, 19.9], [0.574, 6.448, 21.499], [8.683, 4.7, 23.513], [7.909, 8.219, 17.903], [7.238, 8.199, 21.991], [1.992, 4.696, 21.982], [1.822, 1.183, 19.831], [2.752, 4.84, 17.782], [3.974, 3.001, 14.64], [9.764, 4.501, 19.378], [4.574, 9.947, 23.088], [1.198, 8.185, 19.667], [9.715, 1.26, 19.648], [8.045, 8.598, 16.0], [9.389, 4.716, 17.251], [1.991, 1.198, 21.981], [9.827, 6.448, 23.085], [8.772, 0.695, 16.17], [5.871, 4.697, 23.458], [1.153, 0.361, 17.465], [4.574, 6.446, 23.088], [5.826, 2.946, 21.503], [8.224, 1.123, 18.183], [7.63, 5.141, 16.448], [1.175, 0.35, 14.538], [3.429, 8.197, 23.51], [3.235, 6.752, 17.153], [0.622, 1.198, 23.453], [5.358, 6.24, 14.855], [9.692, 2.684, 17.629], [9.235, 9.612, 18.477], [0.455, 2.85, 19.352], [3.102, 9.948, 21.698], [8.351, 9.948, 21.701], [5.87, 8.197, 23.463], [0.501, 10.137, 11.718], [4.331, 8.116, 17.453], [9.179, 9.758, 14.012], [1.902, 2.983, 14.632], [6.643, 10.007, 17.975], [8.845, 3.162, 11.899], [0.836, 5.569, 17.544], [3.867, 4.389, 13.037], [6.963, 2.691, 17.815], [5.859, 5.002, 16.059], [0.282, 1.735, 15.9], [3.858, 1.306, 15.807], [3.761, 9.862, 18.103], [3.197, 7.173, 14.648], [4.101, 4.578, 11.29], [4.716, 10.249, 14.355], [6.916, 1.201, 19.905], [6.315, 5.277, 13.152], [0.451, 9.532, 13.694], [4.114, 4.106, 16.392], [5.994, 7.056, 17.537], [6.181, 3.804, 11.529]]}, "run_times": ["melt and quench of 2 cells with the learned potential PET-MAD, 64 runs (166 atoms): 2,174 to 5,168 s each on 4 vCPUs (AMD EPYC, Intel Xeon).", "r²SCAN relaxation, 128 runs (166 atoms): 127 to 1,199 s each on 16 vCPUs (AMD EPYC, Intel Xeon).", "HSE06 single point, 3 runs (166 atoms): 508 to 997 s each on 16 vCPUs (AMD EPYC, Intel Xeon)."]}